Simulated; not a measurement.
{"formula": "SrCaSn2As2", "space_group": "P4mm", "property": "Mössbauer parameters", "of": {"nucleus": "119Sn"}, "method": {"name": "r²SCAN+rVV10", "program": "dft", "known_error": "In our tests its isomer shifts missed 27 measured ones by 0.12 mm/s on average, and its splittings were typically a quarter off, and too large for tin(II)."}, "notes": ["The parameters are for atoms at rest. Velocities are for the γ ray of 23.87 keV. The splitting has the sign of eQVzz, for the excited level's tabulated quadrupole moment Q of −132 mb (Stone, IAEA, INDC(NDS)-0833, 2021). A site's number counts its element's sites in the structure's order.", "The isomer shift is against CaSnO₃ or SnO₂, from the density at the nucleus by a straight line that is fitted to the measured shifts of 27 sites. How well it ranks similar crystals hasn't been tested.", "Spin–orbit coupling is left out, which can move the gradients at and beside Sn. In our tests it moved some heavy elements' by next to nothing, and Bi's in Bi₂Se₃ by over half."], "values": {"sites": {"Sn1": {"isomer_shift_mm_per_s": 2.35, "quadrupole_splitting_mm_per_s": 1.46, "Vzz_1e21_V_per_m2": -17.6, "asymmetry": 0, "Vzz_axis": "along c (towards a neighbouring As)"}, "Sn2": {"isomer_shift_mm_per_s": 2.34, "quadrupole_splitting_mm_per_s": 1.15, "Vzz_1e21_V_per_m2": -13.8, "asymmetry": 0, "Vzz_axis": "along c (towards a neighbouring As)"}}, "mean_isomer_shift_mm_per_s": 2.34}, "structure": {"cell": {"a": 4.335, "c": 9.024}, "sites": [["Sr", "1a", 0, 0, 0], ["Ca", "1b", 0.5, 0.5, 0.3335], ["Sn", "1a", 0, 0, 0.6234], ["Sn", "1b", 0.5, 0.5, 0.7171], ["As", "1a", 0, 0, 0.3416], ["As", "1b", 0.5, 0.5, 0.0015]], "relaxed_in": "r²SCAN+rVV10", "starting_structure": "a calculated one from the Open Quantum Materials Database"}, "ground_state": {"method": "r²SCAN+rVV10", "program": "dft", "energy_above_hull_meV_per_atom": 13, "magnetic_order": "none"}, "notes_on_the_results": {"notes": ["By Löwdin's projections, Sn1's valence shell holds 1.48 s and 2.44 p electrons, of which the p orbital along the axis of Vzz holds 0.86 electrons, and the two across it 0.79 each on average; Sn2's valence shell holds 1.49 s and 2.43 p electrons, of which the p orbital along the axis of Vzz holds 0.84 electrons, and the two across it 0.80 each on average. These counts move charge from anions to cations, so they compare only between sites with like neighbours, and to about 0.03 electron. In our tests an imbalance of under 0.2 electron followed the gradient poorly. In a few test crystals an s electron was worth about +3.6 mm/s of shift, and a p electron −0.4."]}, "run_times": {"this_property": ["r²SCAN+rVV10 single point with electric field gradients (6 atoms, 2,352 k-points): 17 s on 16 vCPUs (AMD EPYC).", "r²SCAN+rVV10 single point with electric field gradients (6 atoms, 1,152 k-points): 36 s on 4 vCPUs (AMD EPYC).", "r²SCAN+rVV10 single point (6 atoms, 512 k-points): 26 s on 4 vCPUs (AMD EPYC).", "Together these used 8.7 vCPU-minutes."]}}